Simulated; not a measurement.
{"step": "Ru(EtCp)2* → Ru(EtCp)* + (EtCp)*", "abbreviations": {"EtCp": "ethylcyclopentadienyl, C7H9"}, "face": "RuAl(110)", "about": "Part of a network of reactions for the thermal atomic layer deposition of RuAl on itself. The slab was cut from the crystal at rev-vdW-DF2's lattice (a = 2.993 Å), and is 6.3 Å thick, with its lowest 50% of atoms held and Al and Ru outermost. In rev-vdW-DF2 its surface energy is 42% above that of the lowest face that was tried, (100), at chemical potentials midway between those of the film's equilibria with its two neighbouring solids. In rev-vdW-DF2's tests of this slab with Cl, CO and an adatom, a finer k-mesh than the energies' moved an energy of adsorption by up to 0.007 eV (0.4%), a wider cell (where the site was the same) by 0.01 eV (0.6%), and more held layers by 0.05 eV (2.7%), where the percentages are of those energies' mean size. The clean slab has no moment in rev-vdW-DF2, but r²SCAN+rVV10 has a magnetic state that is 1 meV an atom lower, which isn't used.", "method": "Plane-wave PAW DFT in our DFT code. rev-vdW-DF2 made the structures and vibrations, from starts that learned potentials proposed, and r²SCAN+rVV10, optB88-vdW and RPBE are single points on those structures. optB88-vdW is close kin to rev-vdW-DF2, so their agreement shows little, and RPBE has no dispersion, so it binds large fragments too weakly. A star marks what is adsorbed. Each fragment is alone in its cell on a clean face, where a film that grows is crowded and rough. Energies are electronic, with no zero-point energy unless they say so. The slab is Al56Ru56, with its lowest 56 atoms held, in a cell of 1.77 nm² by 25 Å, with a dipole correction. Its k-mesh is 2×2 shifted for structures and 3×3 shifted for energies, which are extrapolated from a Gaussian smearing of 0.2 eV. Each energy had a search for lower electronic states. rev-vdW-DF2's also tested for a magnet, and the other methods have spin only where it found one. Wavenumbers are with the slab held still, so by the reduced mass the stretch of a bond to one of its atoms is too low, by up to about half where that atom is much the lighter. Reactants and products are each at their lowest found, and apart, from runs that aren't among those timed here. For a metal complex that any cycle doses, a whole silane, H2, O2, O3 and N2O, that is only among the forms in which it lands from the gas. Free molecules and solids were relaxed in rev-vdW-DF2 too, in cells and meshes of their own, and each method has one cutoff for them and the slab. Atoms count as bonded within 1.22 times the sum of their covalent radii plus 0.1 Å, and hollows of different stacking aren't told apart.", "search": "The learned potential PET-MAD began 32 scans, and refined the lowest, which it also tried at 24 other places. Another learned potential climbed from 32 copies of the lowest tops. DFT tried 3 of the lowest paths, and a lower one may exist. Moves between sites and conformers are taken to be faster than the step. One calculator jumped between all these structures, which is the likely cause of any warning on its trajectory's energy.", "known_errors": ["Against 15 barriers of small molecules on Ru, Rh, Ir and NiAl, derived from measurements (three are those of functionals that match molecular beams, one of them RPBE), the mean absolute error was 0.41 eV (46% of the mean size) in rev-vdW-DF2, 0.50 (55%) in r²SCAN+rVV10, 0.35 (39%) in optB88-vdW and 0.16 (18%) in RPBE. On average rev-vdW-DF2 put the 7 from the gas 0.56 eV (77%) too low, the 5 splittings on the surface 0.29 eV (31%) too low and the 3 recombinations 0.28 eV (22%) too high. In rev-vdW-DF2, 29 differences between them of over 0.2 eV (0.87 on average) were 58% off, and 86% had the right sign. So rev-vdW-DF2 missed our pass mark (0.2 eV and 25%, with differences under 50% off and 85% right in sign). RPBE met it. Trends between faces are barely tested. No measured case had a halogen, a precursor or a large ligand, or was on Mo or a silicide.", "In all 26 whole reactions that were checked against tabulated enthalpies (of metal halides, carbonyls and RuO₄), all four methods put the way from the gaseous precursor to the film too far uphill, by a mean 1.6 to 1.9 eV a molecule (47% to 57% of the mean size). Their spread doesn't show this error, and how it's shared among the steps is unknown.", "A random 162 steps were searched again on PET-MAD alone, about three times as hard and from another seed. In rev-vdW-DF2 its top was over 0.1 eV lower (about 14% of a typical barrier) in 24, and that much higher in 11. Only 10 of the lower ones were converged saddles that lead to the products, and those were at most 0.5 eV lower.", "As a test of the program alone, VASP made r²SCAN+rVV10 single points on the same structures for 1099 steps of smaller fragments without spin. Its barriers differed from our DFT code's by a mean 0.004 eV (0.6% of their mean size), and by at most 0.03."], "outcome": "The top is a saddle that was converged on DFT's forces, with a negative curvature along its mode. DFT relaxations from its two sides gave the structures before and after it. Those could stop at 0.05 eV/Å, so either may be a shelf and no true minimum. The saddle's mode hardly changes the reacting Ru–C distance, so it's mainly another motion, such as a turn, a slide or an approach to the slab.", "top_above_the_reactants_eV": {"r²SCAN+rVV10": 1.97, "optB88-vdW": 1.93, "RPBE": 2.21}, "top_above_the_free_molecule_eV": {"r²SCAN+rVV10": 0.46, "optB88-vdW": 0.58, "RPBE": 2.7, "signs": "agree"}, "reaction_energy_eV": {"rev-vdW-DF2": -1.84, "r²SCAN+rVV10": -2.02, "optB88-vdW": -1.7, "RPBE": -1.18, "range": "0.84 eV, 50% of their mean size (0.32 eV without RPBE)", "signs": "agree"}, "rates": {"about": "By transition-state theory, at kT/h over the highest in free energy of the top and the two sides, with no tunnelling, diffusion or count of equivalent paths. Where two fragments meet, a constant is per site, and is to be multiplied by both coverages. The adsorbate's atoms vibrate harmonically on a rigid slab, with imaginary modes and those under 50 cm⁻¹ raised to that, which understates the entropy of what is loosely bound.", "°C": [200, 300, 400], "forward": {"rev-vdW-DF2_zero_point_change_to_the_top_eV": -0.12, "rev-vdW-DF2_prefactor_over_the_top_at_300_°C_per_s": "8.8e+12", "log10_rate_constant_per_s": {"rev-vdW-DF2": [-6.2, -2.8, -0.4], "r²SCAN+rVV10": [-6.8, -3.3, -0.8], "optB88-vdW": [-6.4, -3.0, -0.5], "RPBE": [-9.4, -5.5, -2.7], "range": [3.2, 2.7, 2.3], "range_without_RPBE": [0.6, 0.5, 0.4]}}, "backward": {"rev-vdW-DF2_zero_point_change_to_the_top_eV": -0.09, "rev-vdW-DF2_prefactor_over_the_top_at_300_°C_per_s": "1.5e+13", "log10_rate_constant_per_s": {"rev-vdW-DF2": [-25.8, -19.0, -14.2], "r²SCAN+rVV10": [-28.4, -21.1, -16.0], "optB88-vdW": [-24.5, -17.9, -13.3], "RPBE": [-22.0, -15.8, -11.5], "range": [6.4, 5.3, 4.5], "range_without_RPBE": [3.9, 3.2, 2.7]}}, "from_the_gas": {"about": "Of an ideal gas that is trapped at every collision, and then either leaves or takes this step, on 15 sites a nm².", "collisions_per_site_and_s_at_10_Pa": [4800.0, 4300.0, 4000.0], "log10_chance_per_collision": {"rev-vdW-DF2": [-10.2, -9.2, -8.5], "r²SCAN+rVV10": [-8.7, -8.0, -7.5], "optB88-vdW": [-9.9, -9.0, -8.3], "RPBE": [-32.5, -27.7, -24.2], "range": [23.8, 19.7, 16.7], "range_without_RPBE": [1.5, 1.2, 1.0]}}}, "in_rev-vdW-DF2": {"apart": {"Ru(EtCp)2*": "C to 1 Ru (×2); H to 1 Ru (×2)", "Ru(EtCp)*": "Ru to 2 Al and 2 Ru", "(EtCp)*": "C to 1 Ru (×3); C to 1 Al and 1 Ru (×2)"}, "along_the_path": {"before": {"eV_against_the_top_on_the_structures_mesh": -1.77, "parting_Ru1–C30_Å": 2.21, "bonded": "C to 1 Ru (×2)"}, "top": {"eV_against_the_top_on_the_structures_mesh": 0.0, "parting_Ru1–C30_Å": 2.25, "bonded": "C to 1 Ru (×3)"}, "after": {"eV_against_the_top_on_the_structures_mesh": -2.57, "parting_Ru1–C30_Å": 3.58, "bonded": "Ru to 2 Al and 2 Ru; H to 1 Ru; C to 1 Ru (×2); C to 1 Al and 1 Ru"}}, "at_the_top": {"bonds_to_the_slab_Å": {"C28–Ru(s)": [2.33], "C30–Ru(s)": [2.14], "C32–Ru(s)": [2.26]}, "own_bonds_Å": {"C2–C6": 1.52, "Ru1–C9": 2.15, "C6–C9": 1.5, "Ru1–C10": 2.14, "C9–C10": 1.44, "Ru1–C12": 2.15, "C10–C12": 1.45, "Ru1–C14": 2.14, "C12–C14": 1.43, "Ru1–C16": 2.1, "C9–C16": 1.45, "C14–C16": 1.44, "C18–C22": 1.53, "C22–C25": 1.49, "C25–C26": 1.39, "C26–C28": 1.46, "Ru1–C30": 2.25, "C28–C30": 1.45, "C30–H31": 1.15, "Ru1–C32": 2.32, "C25–C32": 1.48, "C30–C32": 1.49}, "bader_charge_e": -0.23, "bader_charges_e": {"Ru1": 0.56, "C2": 0.03, "C6": 0.05, "C9": -0.06, "C10": -0.1, "C12": -0.09, "C14": -0.08, "C16": -0.1, "C18": 0.02, "C22": 0.04, "C25": -0.07, "C26": -0.11, "C28": -0.15, "C30": -0.28, "C32": -0.29}, "work_function_eV": {"clean": 4.91, "with_it": 3.82}, "d_band_centre_of_the_bonded_atoms_when_clean_eV": -0.83, "largest_move_of_a_slab_atom_Å": 0.16, "wavenumbers_cm-1": "43i 29 37 51 69 69 77 88 106 119 126 158 167 188 228 232 245 271 344 369 382 400 420 428 455 470 546 557 569 597 614 619 702 737 744 758 771 796 816 823 836 839 871 873 885 925 957 965 988 993 1018 1032 1041 1043 1045 1053 1070 1131 1166 1191 1205 1210 1222 1257 1282 1285 1297 1324 1330 1353 1357 1361 1366 1366 1370 1431 1434 1438 1445 1447 1468 2486 2506 2632 2652 2919 2925 2934 2962 2982 2985 2996 3007 3010 3082 3093 3125 3134 3142"}}, "notes": ["Ru(EtCp)2* is taken as it lands from the gas, with no full bond from its Ru to the slab. A form with one may be much lower, and may be the one in which it lands on another face.", "Whatever has over nine atoms other than H is in a wider cell than the rest. Each energy is taken against its own cell's clean slab.", "In RPBE the reactant lies above the free molecule at this structure, so that method's rates here mean little."], "run_times": ["a search for a fragment's poses with the learned potential PET-MAD (145 atoms): 1,872 s on 16 vCPUs (Intel Xeon).", "a search for a step's saddles with the learned potential PET-MAD (145 atoms): 4,814 s on 16 vCPUs (Intel Xeon).", "rev-vdW-DF2 search for a saddle and its ends in our DFT code, with the learned potential PET-MAD choosing the steps, 2 runs (145 atoms): 2,339 to 5,673 s each on 16 vCPUs (AMD EPYC).", "rev-vdW-DF2 relaxation of a slab in our DFT code (112 atoms): 59 s on 16 vCPUs (Intel Xeon).", "rev-vdW-DF2 single point on a slab in our DFT code, with a search for lower electronic states, 3 runs (112 to 145 atoms): 43 to 1,282 s each on 16 vCPUs (AMD EPYC, Intel Xeon).", "r²SCAN+rVV10 single point on a slab in our DFT code, with a search for lower electronic states, 2 runs (112 to 145 atoms): 177 to 815 s each on 16 vCPUs (AMD EPYC, Intel Xeon).", "optB88-vdW single point on a slab in our DFT code, with a search for lower electronic states, 2 runs (112 to 145 atoms): 202 to 302 s each on 16 vCPUs (Intel Xeon).", "RPBE single point on a slab in our DFT code, with a search for lower electronic states, 2 runs (112 to 145 atoms): 69 to 107 s each on 16 vCPUs (AMD EPYC).", "searches for saddles and their ends with a learned potential, and not DFT (145 atoms): 31 s on one shared H100.", "rev-vdW-DF2 force constants of an adsorbate by finite differences in our DFT code, 6 runs (145 atoms): 967 to 2,222 s each on 16 vCPUs (AMD EPYC, Intel Xeon)."]}